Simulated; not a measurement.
{"formula": "C2H18CdN2O12S2", "space_group": "P-1", "property": "refractive index and optical absorption", "method": {"name": "r²SCAN+rVV10 by independent particles, moved to HSE06's gap, without excitons, local fields, phonons or spin–orbit coupling", "program": "dft", "known_error": "In our tests on three crystals of molecules or rare-gas atoms the refractive index was 6 to 9% too high, partly because their relaxed cells are denser than the measured ones."}, "notes": ["The onsets rest on HSE06's gap, which is too narrow in such crystals, and leave out excitons, which lower a real edge and so take back much of that error, or reverse it. In our two tests, that gap lay 0.3 and 0.4 eV above the measured edge of absorption.", "The remaining notes are on the crystal's structure and ground state.", "In a crystal of molecules, the gap in r²SCAN+rVV10 was typically 35 to 45% narrower than by G₀W₀ in our tests."], "values": {"refractive_index_at_long_wavelengths": 1.54, "electronic_permittivity": 2.38, "refractive_index_at_589_nm": 1.55, "refractive_index_at_589_nm_by_polarisation": {"at 17° from b": 1.54, "at 37° from a": 1.56, "at 26° from c": 1.56}, "birefringence_at_long_wavelengths": 0.017, "birefringence_at_589_nm": 0.017, "abbe_number": 81, "onset_of_direct_absorption_at_1_per_μm_eV": 7.33, "onset_above_band_gap_eV": 0.62, "onset_of_direct_absorption_at_10_per_μm_eV": 8.57, "direct_absorption_at_589_nm_per_μm": 0, "efficiency_of_an_ideal_solar_cell_0.5_μm_thick_by_direct_absorption_percent": 0.0}, "structure": {"cell": {"a": 6.873, "b": 7.154, "c": 7.33, "alpha": 74.32, "beta": 70.49, "gamma": 78.03}, "sites": [["N", "2i", 0.324, 0.4969, 0.7583], ["H", "2i", 0.0368, 0.7385, 0.3682], ["H", "2i", 0.1558, 0.6089, 0.2122], ["H", "2i", 0.2018, 0.595, 0.7219], ["H", "2i", 0.2593, 0.9582, 0.6116], ["H", "2i", 0.2649, 0.3835, 0.8746], ["H", "2i", 0.3636, 0.339, 0.5438], ["H", "2i", 0.4172, 0.941, 0.7275], ["H", "2i", 0.4101, 0.5675, 0.8033], ["H", "2i", 0.4169, 0.6878, 0.3715], ["Cd", "1a", 0, 0, 0], ["C", "2i", 0.458, 0.4169, 0.5847], ["S", "2i", 0.2069, 0.2203, 0.2513], ["O", "2i", 0.0035, 0.7418, 0.6119], ["O", "2i", 0.0543, 0.7258, 0.2332], ["O", "2i", 0.1871, 0.189, 0.0649], ["O", "2i", 0.2752, 0.9169, 0.7452], ["O", "2i", 0.3204, 0.3923, 0.1949], ["O", "2i", 0.3241, 0.0449, 0.3449]], "relaxed_in": "r²SCAN+rVV10", "starting_structure": "a measured one from the Crystallography Open Database"}, "ground_state": {"method": "r²SCAN+rVV10", "program": "dft", "energy_above_hull_meV_per_atom": 53, "magnetic_order": "none"}, "notes_on_the_results": {"notes": ["Every transition is moved up by 1.32 eV, which makes the least direct gap 6.84 eV, as in HSE06. The band gap in HSE06 is 6.71 eV, and without phonons nothing is absorbed between the two.", "The transition across r²SCAN+rVV10's least direct gap, at Γ, is forbidden or nearly so: its Kane energy 2|p|²/m is under 0.01 eV. The first transition at that point whose mean Kane energy is 1 eV or more lies 1.72 eV higher.", "Direct absorption that is under 1 per μm, but can still matter in a thick piece, begins at the least direct gap of 6.84 eV.", "Some polarisation reaches 1 per μm at 7.20 eV, and at 7.46 eV all of them do, a spread of 0.26 eV. The first polarisation lies nearly perpendicular to the ac plane and the last at 16° from c, 88° apart.", "Up to 14 eV, the mean ε₂, smoothed by 0.1 eV, has a peak of 2.5 at 11.1 eV."]}, "run_times": {"this_property": ["HSE06 single point with band energies (37 atoms, 3×3×3 k-mesh, bands at 7 k-points): 27 s on 16 vCPUs (AMD EPYC).", "r²SCAN+rVV10 single point with independent-particle optics (37 atoms, 60 k-points, 159 bands, k·p interpolation between the k-points): 26 s on 16 vCPUs (AMD EPYC).", "r²SCAN+rVV10 single point with independent-particle optics (37 atoms, 60 k-points, 1 k-point for the optics, 62 empty bands): 18 s on 16 vCPUs (AMD EPYC).", "Together these used 19 vCPU-minutes."]}}